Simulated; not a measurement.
{"formula": "Cu3VS4", "space_group": "P-43m", "property": "point defect", "of": {"defect": "Cu on V's site"}, "method": {"name": "HSE06 supercell at one k-point, with the atoms held where r²SCAN left them after a search in PBEsol, and corrected for its size", "program": "VASP 6.6.1, with our DFT code for the band gap and the permittivities, and pydefect 0.10.1 for the correction", "known_error": "This sort of defect wasn't checked systematically, but donors' levels deeper than 0.1 eV were 0.3 eV from measured ones on average, and anion vacancies' 0.5 eV."}, "notes": ["Each charge's spin was chosen in PBEsol, at a k-point that splits degenerate levels, so a higher one may be the true one. Only the nearest neighbours are listed, so longer bonds may be left out.", "The remaining notes are on the crystal's structure and ground state.", "r²SCAN puts Cu's and Ag's filled d levels too high, so such a compound's gap is typically 0.6 to 1.1 eV too narrow, and can close."], "caution": "Some of these results are doubtful; see the notes after them.", "values": {"host_band_gap_eV": 2.04, "stable_charges": [0, -1, -2], "transition_levels": [{"charges": "0/-1", "above_valence_band_eV": 0.61, "below_conduction_band_eV": 1.42}, {"charges": "-1/-2", "above_valence_band_eV": 1.86, "below_conduction_band_eV": 0.17}]}, "structure": {"cell": {"a": 5.375}, "sites": [["Cu", "3c", 0, 0.5, 0.5], ["V", "1b", 0.5, 0.5, 0.5], ["S", "4e", 0.2632, 0.2632, 0.2632]], "relaxed_in": "r²SCAN", "starting_structure": "a measured one from the Crystallography Open Database"}, "ground_state": {"method": "r²SCAN", "program": "our DFT code", "energy_above_hull_meV_per_atom": 0, "magnetic_order": "none"}, "notes_on_the_results": {"notes": ["Charges from +2 to −4 were calculated, in a supercell of 64 atoms whose images lie 10.8 Å apart. There, at one mean-value k-point, away from Γ, VASP relaxed 19 defect structures with PBEsol, and then, with r²SCAN, the best at each charge that the defect held. A relaxation stops, often at its first step in the second functional, once it is predicted to gain under 4 meV more in the first or 8 meV in the second, and that gain is counted. One that runs out of steps may have up to 50 meV left. The size correction (after Kumagai and Oba) uses a static permittivity of 7.2.", "VASP then ran HSE06 on five of the defect's structures and on the perfect cell, with the atoms held. Those are the states that were stable in r²SCAN or might become so, and the hybrid hasn't tested any other charge. The valence-band top is the perfect cell's highest level, moved by r²SCAN's step from its k-point to the true top, and the gap of 2.0 eV is HSE06's by our DFT code.", "As the Fermi level rises through the gap, the defect's charge goes from 0 to −1, then −2. (0/−1) lies 0.61 eV above the valence-band top and 1.42 eV below the conduction-band bottom. (−1/−2) lies 1.86 eV above the valence-band top and 0.17 eV below the conduction-band bottom. No positive state was found to be stable in the gap (though the crossing (+1/0) lies only 0.16 eV inside the valence band).", "Counting from the valence-band top, the study from r²SCAN's energies, in the same gap, has (+1/0) at 0.33 eV; (0/−1) at 0.96 eV; (−1/−2) at 1.97 eV.", "At a charge of −2, with two unpaired electrons and 60% of the atoms' spin on one Cu and four S, it has 4 S at 2.32 Å and 6 Cu at 2.57 to 2.71 Å, where V had 4 S at 2.20 Å and 6 Cu at 2.69 Å. At a charge of −1, with three unpaired electrons and 60% of the atoms' spin on one Cu and four S, it has 4 S at 2.29 Å and 6 Cu at 2.65 Å, where V had 4 S at 2.20 Å and 6 Cu at 2.69 Å. At a charge of 0, with two unpaired electrons and 53% of the atoms' spin on two S and two Cu, it has 4 S at 2.26 Å and 6 Cu at 2.64 to 2.67 Å, where V had 4 S at 2.20 Å and 6 Cu at 2.69 Å.", "Where Cu has a partly filled d or f shell, its levels are less sure, since its structures and spins are r²SCAN's, and a hybrid too can misplace such a shell. That near the conduction-band bottom, and at so high a charge, (−1/−2) may not lie in the gap at all, given the error of the correction for the cell's size."]}, "run_times": {"this_property": ["Our DFT code, r²SCAN single point (8 atoms, 54 k-points): 7 s on 4 vCPUs (AMD EPYC).", "Our DFT code, HSE06 single point with band energies (8 atoms, 5×5×5 k-mesh, bands at 4 k-points): 64 s on 16 vCPUs (AMD EPYC).", "Our DFT code, r²SCAN single point with band energies (8 atoms, 128 k-points, bands at 4 k-points): 7 s on 4 vCPUs (AMD EPYC).", "Our DFT code, r²SCAN DFPT Γ-point phonons, permittivity and Born charges with their ground state (8 atoms, 5×5×5 k-mesh, further k-points of its own for the field's response): 19 s on 16 vCPUs (AMD EPYC).", "pydefect, finite-size charge corrections, 25 runs: 2 to 5 s each on 4 vCPUs, summing to 59 s.", "Its runs, timed or not, include those on the perfect crystal, and the semilocal search for the defect's structures."]}}